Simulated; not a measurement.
{"formula": "RbGeH2", "space_group": "C2", "property": "refractive index and optical absorption", "method": {"name": "r²SCAN+rVV10 by independent particles, moved to HSE06's gap, without excitons, local fields, phonons or spin–orbit coupling", "program": "dft", "known_error": "In our tests on 54 crystals with direct gaps over 1.2 eV, it missed the refractive index measured below the gap by 3% on average, while Abbe numbers were about a quarter too high, and absorption near the edge was often only half the measured."}, "notes": ["The onsets share the error of HSE06's gap. In our tests on 150 semiconductors to which it gave 1 to 4 eV, HSE06 missed the measured gap by 0.3 eV on average, and was up to about 1 eV too narrow in ionic ones.", "Coordinates of k are in the reciprocal axes of the conventional cell.", "The remaining notes are on the crystal's structure and ground state.", "The gap in r²SCAN+rVV10 is typically 20 to 30% too narrow, by our tests."], "values": {"refractive_index_at_long_wavelengths": 1.93, "electronic_permittivity": 3.74, "refractive_index_at_589_nm": 2.08, "refractive_index_at_589_nm_by_polarisation": {"perpendicular to the bc plane": 1.9, "along b": 1.96, "along c": 2.34}, "birefringence_at_long_wavelengths": 0.285, "birefringence_at_589_nm": 0.442, "abbe_number": 6.9, "onset_of_direct_absorption_at_1_per_μm_eV": 2.82, "onset_above_band_gap_eV": 0.1, "onset_of_direct_absorption_at_10_per_μm_eV": 3.16, "direct_absorption_at_589_nm_per_μm": 0, "efficiency_of_an_ideal_solar_cell_0.5_μm_thick_by_direct_absorption_percent": 6.3}, "structure": {"cell": {"a": 11.69, "b": 5.355, "c": 8.055, "beta": 131.05}, "sites": [["Rb", "4c", 0.2415, 0, 0.2436], ["Ge", "4c", -0.005, 0.4795, 0.8376], ["H", "4c", 0.013, 0.7692, 0.8089], ["H", "4c", 0.186, 0.4973, 0.3409]], "relaxed_in": "r²SCAN+rVV10", "starting_structure": "a calculated one from the Alexandria database"}, "ground_state": {"method": "r²SCAN+rVV10", "program": "dft", "energy_above_hull_meV_per_atom": 23, "magnetic_order": "none"}, "notes_on_the_results": {"notes": ["Every transition is moved up by 0.46 eV, which makes the least direct gap 2.82 eV, as in HSE06. The band gap in HSE06 is 2.72 eV, and without phonons nothing is absorbed between the two.", "The transition across r²SCAN+rVV10's least direct gap, at a point near k = (0.33, 0.01, −0.43), is allowed: its Kane energy 2|p|²/m is 1.98 eV, as a mean over polarisations.", "Some polarisation reaches 1 per μm at 2.82 eV, and at 3.32 eV all of them do, a spread of 0.50 eV. The first polarisation lies at 3° from c and the last perpendicular to the bc plane, 86° apart.", "Up to 10 eV, the mean ε₂, smoothed by 0.1 eV, has peaks of 4.2 at 3.8 eV, 3.0 at 5.6 eV and 5.3 at 7.2 eV.", "Sunlight (AM1.5G) offers 3.8 mA/cm² above the band gap of 2.72 eV, of which a film 500 nm thick on a mirror, with no reflection at its front, absorbs 2.9 by direct transitions. With only the radiative loss of a perfect absorber with that gap, a film's efficiency would be 6.3%."]}, "run_times": {"this_property": ["HSE06 single point with band energies (8 atoms, 45 k-points, bands at 7 k-points): 7 s on 16 vCPUs (Intel Xeon).", "r²SCAN+rVV10 single point with independent-particle optics (8 atoms, 96 k-points, 48-point k-mesh for the optics, 61 bands, k·p interpolation between the k-points): 22 s on 4 vCPUs (AMD EPYC).", "r²SCAN+rVV10 single point with independent-particle optics (8 atoms, 96 k-points, 1 k-point for the optics, 15 empty bands): 20 s on 4 vCPUs (AMD EPYC).", "Together these used 4.7 vCPU-minutes."]}}